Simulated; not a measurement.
{"formula": "Ca2Pd3Sn", "space_group": "R-3m", "property": "Mössbauer parameters", "of": {"nucleus": "119Sn"}, "method": {"name": "r²SCAN", "program": "dft", "known_error": "In our tests its isomer shifts missed 27 measured ones by 0.12 mm/s on average, and its splittings were typically a quarter off, and too large for tin(II)."}, "notes": ["The parameters are for atoms at rest. Velocities are for the γ ray of 23.87 keV. The splitting has the sign of eQVzz, for the excited level's tabulated quadrupole moment Q of −132 mb (Stone, IAEA, INDC(NDS)-0833, 2021).", "The isomer shift is against CaSnO₃ or SnO₂, from the density at the nucleus by a straight line that is fitted to the measured shifts of 27 sites. How well it ranks similar crystals hasn't been tested.", "Spin–orbit coupling is left out, which can move the gradients at and beside Sn. In our tests it moved some heavy elements' by next to nothing, and Bi's in Bi₂Se₃ by over half."], "values": {"sites": {"Sn": {"isomer_shift_mm_per_s": 1.53, "quadrupole_splitting_mm_per_s": 0.17, "Vzz_1e21_V_per_m2": -2.04, "asymmetry": 0, "Vzz_axis": "along c"}}}, "structure": {"cell": {"a": 5.725, "c": 12.854}, "sites": [["Ca", "6c", 0, 0, 0.3725], ["Pd", "9d", 0.5, 0, 0.5], ["Sn", "3a", 0, 0, 0]], "relaxed_in": "r²SCAN", "starting_structure": "a calculated one from the Open Quantum Materials Database"}, "ground_state": {"method": "r²SCAN", "program": "dft", "energy_above_hull_meV_per_atom": 0, "magnetic_order": "none"}, "notes_on_the_results": {"notes": ["By Löwdin's projections, Sn's valence shell holds 1.32 s and 3.16 p electrons, of which the p orbital along the axis of Vzz holds 1.01 electrons, and the two across it 1.08 each on average. These counts move charge from anions to cations, so they compare only between sites with like neighbours, and to about 0.03 electron. In our tests an imbalance of under 0.2 electron followed the gradient poorly. In a few test crystals an s electron was worth about +3.6 mm/s of shift, and a p electron −0.4."]}, "run_times": {"this_property": ["r²SCAN single point with electric field gradients (6 atoms, 15×15×15 k-mesh): 13 s on 16 vCPUs (AMD EPYC).", "r²SCAN single point with electric field gradients (6 atoms, 12×12×12 k-mesh): 24 s on 4 vCPUs (AMD EPYC).", "r²SCAN single point (6 atoms, 9×9×9 k-mesh): 15 s on 4 vCPUs (AMD EPYC).", "Together these used 6.1 vCPU-minutes."]}}